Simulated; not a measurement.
{"formula": "BaCaIr2Si2", "space_group": "P4mm", "property": "Mössbauer parameters", "of": {"nucleus": "193Ir"}, "method": {"name": "r²SCAN+rVV10", "program": "dft", "known_error": "These runs use the DFT code's usual PAW data, as the ground state did."}, "notes": ["The hyperfine field rests on the calculated magnetic order, leaves out its orbital and dipolar parts, which can be as large, and isn't given as a value. It has hardly been tested at this nucleus, and may be several times off.", "Spin–orbit coupling is left out, which can move the gradients at and beside Ir. In our tests it moved some heavy elements' by next to nothing, and Bi's in Bi₂Se₃ by over half."], "caution": "The crystal's structure or ground state is in some doubt; see the notes after the results.", "structure": {"cell": {"a": 4.091, "c": 8.419}, "sites": [["Ba", "1a", 0, 0, 0], ["Ca", "1b", 0.5, 0.5, 0.3781], ["Ir", "2c", 0.5, 0, 0.6549], ["Si", "1a", 0, 0, 0.5048], ["Si", "1b", 0.5, 0.5, 0.8011]], "relaxed_in": "r²SCAN+rVV10", "starting_structure": "a calculated one from the Open Quantum Materials Database"}, "values": {"sites": {"Ir": {"isomer_shift_mm_per_s": 0.02, "quadrupole_splitting_mm_per_s": 1.57, "Vzz_1e21_V_per_m2": 10.0, "asymmetry": 0.32, "Vzz_axis": "along c", "contact_hyperfine_field_T": null}}}, "ground_state": {"method": "r²SCAN+rVV10", "program": "dft", "energy_above_hull_meV_per_atom": 30, "magnetic_order": "ferromagnetic", "kind_of_order_is_decided_in_this_method": false}, "notes_on_the_results": {"notes": ["The parameters are for atoms at rest. Velocities are for the γ ray of 73 keV. The splitting has the sign of eQVzz, for the ground level's tabulated quadrupole moment Q of +751 mb (Stone, IAEA, INDC(NDS)-0833, 2021).", "At Ir the calculation gives a contact hyperfine field of −3.2 T, counted as positive along the crystal's net spin moment.", "By Löwdin's projections in the DFT code, Ir's d orbitals hold 8.11 electrons, and dxy + dx²−y² − (dxz + dyz)/2 − dz² is −0.20, with z along the axis of Vzz. These counts move charge from anions to cations, so they compare only between sites with like neighbours, and to about 0.03 electron. A positive imbalance makes Vzz more positive, but uneven p orbitals, which aren't counted, often outweigh it.", "The isomer shift is against Ir metal, from the density at the nucleus by a straight line that is fitted to the measured shifts of 7 sites. So few sites make the known error itself unsure, and five of them are complex ions, which we calculated in salts of our own choice.", "The remaining notes are on the crystal's structure and ground state.", "The magnetic order is undecided, since no order with opposed spins was tried. DFT often gives a metal weak moments that the real one lacks, so this one's may not be real."]}, "run_times": {"this_property": ["r²SCAN+rVV10 single point with electric field gradients (6 atoms, 2,744 k-points, spin-polarised): 5.0 min on 4 vCPUs (Intel Xeon).", "r²SCAN+rVV10 single point with electric field gradients on a coarser k-mesh as a check (6 atoms, 1,280 k-points, spin-polarised): 2.1 min on 4 vCPUs (Intel Xeon).", "r²SCAN+rVV10 single point, 2 runs (6 atoms, 576 k-points, spin-polarised): 2.0 to 2.1 min each on 4 vCPUs (AMD EPYC).", "Together these used 45 vCPU-minutes."]}}